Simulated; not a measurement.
{"formula": "K4CdBr6", "space_group": "R-3c", "property": "electric field gradients and quadrupole couplings", "method": {"name": "r²SCAN+rVV10", "program": "dft", "known_error": "In our tests on 74 crystals, 83 quadrupole couplings of various elements lay typically 10% from the measured ones, and within 25% four times in five, though small ones can be far off."}, "notes": ["The gradients are for atoms at rest. Vzz is the tensor's principal value of largest size. A coupling is the size of eQVzz/h, for the isotope's tabulated quadrupole moment Q (Stone, IAEA, INDC(NDS)-0833, 2021). A site's number counts its element's sites in the structure's order.", "The remaining notes are on the crystal's structure and ground state.", "The gap of a halide in r²SCAN+rVV10 is typically 25 to 35% too narrow, by our tests."], "structure": {"cell": {"a": 12.6, "c": 15.493}, "sites": [["K", "6a", 0, 0, 0.25], ["K", "18e", 0.3823, 0, 0.25], ["Cd", "6b", 0, 0, 0], ["Br", "36f", 0.0344, 0.1955, 0.396]], "relaxed_in": "r²SCAN+rVV10", "starting_structure": "a calculated one from the Materials Cloud three-dimensional crystals database, as copied in the data set Massive Atomic Diversity"}, "values": {"sites": {"K1": {"Vzz_1e21_V_per_m2": -1.52, "asymmetry": 0.0, "isotope": "39K", "quadrupole_coupling_size_MHz": 2.21, "highest_NQR_line_MHz": 1.11}, "K2": {"Vzz_1e21_V_per_m2": -0.82, "asymmetry": 0.08, "isotope": "39K", "quadrupole_coupling_size_MHz": 1.2, "highest_NQR_line_MHz": 0.602}, "Cd": {"Vzz_1e21_V_per_m2": -0.1, "asymmetry": 0.0}, "Br": {"Vzz_1e21_V_per_m2": 13.0, "asymmetry": 0.21, "Vzz_axis": "towards a neighbouring Cd", "isotope": "79Br", "quadrupole_coupling_size_MHz": 96.9, "highest_NQR_line_MHz": 48.8}}}, "ground_state": {"method": "r²SCAN+rVV10", "program": "dft", "energy_above_hull_meV_per_atom": 0, "magnetic_order": "none"}, "notes_on_the_results": {"notes": ["By Löwdin's projections, Br's p orbital along the axis of Vzz holds 1.85 electrons, and the two across it 1.94 each on average. These counts move charge from anions to cations, so they compare only between sites with like neighbours, and to about 0.03 electron. In our tests an imbalance of under 0.2 electron followed the gradient poorly."]}, "run_times": {"this_property": ["r²SCAN+rVV10 single point with electric field gradients (22 atoms, 54 k-points): 12 s on 16 vCPUs (AMD EPYC).", "r²SCAN+rVV10 single point (22 atoms, 54 k-points): 15 s on 16 vCPUs (AMD EPYC).", "Together these used 7.2 vCPU-minutes."]}}